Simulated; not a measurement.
{"material": "amorphous SiO₂/largely crystalline HfO₂ with an oxide layer of Be, at 10.9×10¹⁴ cations/cm²", "family": "thinner and thicker dipole layers between amorphous silica and largely crystalline hafnia", "design": {"dopant": "Be", "codopant": null, "share": 50, "cations": 12}, "added_cations_1e14_per_cm2": {"Be": 10.88}, "method": "Learned potentials made this structure. NEP89 quenched the two films, and PET-MAD relaxed them, and then, with every mass set to 25 u, melted the middle of the stack at 5000 K, held it at 3200 K for 4.5 ps, cooled it to 1400 K in 9 ps and then to 100 K, and relaxed it. r²SCAN at 500 eV (PAW, Γ point, dipole correction) then relaxed it for up to 12 steps, towards 0.12 eV/Å. Atoms tagged 0 stayed where the potentials put them, and those tagged 2 moved as one body. The undoped stacks' and crystalline oxides' values were calculated beforehand in the DFT code, with the same PAW files. A threshold shift is the vacuum step of a blank, which is the same stack with a layer of HfO₂, less this stack's. The blank's layer has as many cations as this one. What HSE06 adds to the blank is taken from a blank with eight. No cell was tested for whether bonds still join the silica to the hafnia.", "check_against_measurements": "At this dose the method failed its check. With La, Al and Y, mean shifts from the blank were 0.37 V off, where predicting no shift gives 0.29, though the three came out in the measured order. From the stack with no layer, which wasn't the check's zero, they were 0.20 V off. The measured values were interpolated or scaled from other doses, and the other elements and quantities are unchecked at this one. No measured shift was compared for Be.", "limits": "There is no silicon channel, gate metal or fixed charge, and the layer was put at the interface by hand. The potentials have no explicit long-range electrostatics. PET-MAD's energies favour large dipoles more than r²SCAN's do, so it probably exaggerates differences between layers. The slab's free faces can set its gap. The melt's height is fixed by an assumed volume for each oxide, which the added thickness mostly repeats.", "note": "This is one small glass. Its step scatters from glass to glass by 0.6 to 1.2 V, depending on the layer, so only the mean of many is a prediction. A state's shares are as the DFT code divides it among the atoms, and another division would give other shares.", "zero_of_the_shifts": "The blank only adds HfO₂ to HfO₂, which should shift nothing, yet its vacuum step lies 0.41 ± 0.05 V from that of the stack with no layer, for an unknown cause. So the zero of these shifts is unsure by about that much, and those from the blank were mostly more negative than the measured ones. This layer's mean shift is negative from the blank and positive from the stack with no layer, so the calculation doesn't show which way it moves a threshold.", "threshold_shift_of_all_cells_V": {"mean": -0.054, "standard_error": 0.084, "cells": 128, "mean_from_the_stack_with_no_layer": 0.356}, "r2SCAN": {"vacuum_step_hafnia_less_silica_eV": -3.241, "slab_gap_eV": 2.479, "highest_filled_state_shares": {"O": 0.94, "Si": 0.03, "Hf": 0.0, "Be": 0.03}, "lowest_empty_state_shares": {"O": 0.43, "Si": 0.0, "Hf": 0.56, "Be": 0.01}, "threshold_shift_V": 1.249, "largest_force_left_eV_per_angstrom": 0.087, "dopants": {"Be": {"effective_coordination_number": 3.16, "oxygen_bond_angstrom": 1.585, "share_of_its_oxygens_on_Si": 0.69, "share_of_its_oxygens_on_Hf": 0.5}}, "Si_O_Si_bridges": 36, "oxygens_on_one_Si": 24, "O_O_bonds": 0}, "structure_from_the_learned_potentials": {"cell_angstrom": [10.5, 10.5, 29.0], "elements": "O O Si O Si Si Si O O O O Si O O O O O O O Si O Si O Si O Si Si O O Si O Si O O O O O Si O O Si O Si Si O O Si O O O O Si Si O O O Si O Si O O O O O O O O Si O Si Si O Hf O O Hf O Hf O O Hf O Hf O O O O O Hf Hf O O Hf O O O O Hf O O Hf O O O O O O O Hf Hf O O O O Hf O Hf O Hf Hf O O Hf Hf Hf O O Hf O O Hf O Hf O O O O Hf O Hf O O O O Be O O Be Be O O O Be Be Be Be O Be Be O Be O O Be O O Be O", "tags": "011100011011011010010101011011011011110001000101111110110001100010011101221111111222212112211211212112111122122121222221122211212222211122112121111111111111111111111111", "positions_angstrom": [[1.367, 3.552, 9.32], [0.116, 7.558, 13.108], [6.74, 5.069, 9.843], [8.573, 3.444, 13.13], [2.68, 0.043, 7.525], [1.785, 3.06, 7.824], [7.221, 2.867, 6.209], [7.273, 8.025, 15.723], [9.168, 10.005, 11.2], [1.906, 1.447, 7.757], [7.135, 8.26, 11.505], [3.928, 8.289, 12.65], [5.672, 4.278, 8.912], [9.162, 10.093, 15.454], [3.687, 8.374, 11.043], [3.459, 10.0, 8.871], [6.353, 0.861, 14.109], [0.466, 3.497, 6.899], [2.461, 7.602, 8.851], [5.784, 1.866, 15.229], [6.526, 1.433, 5.808], [10.089, 6.081, 13.141], [8.234, 2.994, 7.561], [7.626, 9.644, 10.868], [9.153, 5.465, 6.831], [4.656, 5.351, 13.484], [8.903, 3.923, 11.524], [6.089, 9.77, 7.042], [0.876, 1.166, 10.891], [8.647, 8.769, 16.227], [8.081, 5.749, 9.15], [0.253, 10.148, 10.931], [9.692, 2.883, 10.708], [5.876, 3.805, 6.422], [1.221, 9.54, 14.94], [8.613, 5.921, 13.942], [5.855, 6.091, 10.66], [3.751, 2.616, 13.113], [10.291, 7.312, 8.144], [7.688, 7.738, 7.62], [4.943, 3.433, 7.733], [10.41, 1.238, 13.81], [8.811, 6.591, 7.952], [9.366, 3.856, 6.679], [3.839, 0.305, 6.378], [4.808, 9.58, 13.04], [5.399, 0.698, 6.774], [4.682, 1.63, 12.238], [4.48, 8.14, 15.892], [4.866, 6.911, 12.833], [2.692, 8.096, 13.686], [1.922, 5.092, 14.996], [8.307, 3.489, 16.321], [5.242, 8.067, 8.832], [7.396, 4.114, 10.997], [1.905, 3.608, 15.736], [3.756, 8.474, 9.403], [8.5, 3.417, 5.29], [6.584, 8.789, 8.209], [3.954, 4.169, 12.611], [0.754, 5.124, 13.9], [1.533, 9.385, 7.229], [3.312, 3.668, 7.522], [7.314, 9.8, 9.258], [6.756, 0.313, 11.574], [0.505, 9.265, 9.622], [5.182, 1.82, 7.964], [0.127, 0.248, 15.105], [9.733, 5.33, 11.751], [5.651, 0.433, 12.699], [1.046, 8.33, 8.408], [1.114, 9.86, 12.315], [8.361, 9.661, 22.176], [4.863, 0.597, 23.703], [6.563, 6.586, 18.101], [2.598, 8.219, 15.984], [1.457, 1.636, 19.771], [4.855, 5.532, 18.56], [8.369, 9.436, 20.092], [6.024, 9.06, 17.812], [10.178, 2.719, 19.448], [10.108, 5.529, 21.895], [1.356, 4.41, 22.18], [3.111, 0.273, 21.892], [3.109, 5.521, 21.885], [3.469, 5.522, 14.667], [10.111, 0.278, 21.884], [6.341, 4.134, 18.202], [1.516, 5.445, 18.413], [6.61, 6.997, 23.277], [1.358, 0.595, 23.704], [4.86, 6.991, 19.921], [4.961, 0.21, 18.24], [1.356, 3.037, 23.654], [3.275, 4.167, 17.932], [0.56, 3.552, 17.809], [4.855, 3.039, 23.658], [8.146, 5.358, 18.443], [3.108, 2.995, 21.698], [3.186, 6.728, 18.027], [6.628, 2.701, 19.565], [8.357, 5.849, 23.71], [2.923, 1.697, 17.737], [1.426, 4.209, 20.03], [1.311, 9.45, 19.93], [9.836, 0.836, 18.796], [10.109, 8.252, 21.697], [6.609, 8.25, 21.693], [6.64, 8.124, 19.554], [10.11, 6.999, 23.282], [4.86, 5.848, 23.699], [4.717, 4.233, 20.101], [10.111, 3.002, 21.696], [8.41, 3.992, 20.063], [3.11, 6.994, 23.273], [3.11, 8.246, 21.689], [10.111, 1.745, 23.278], [6.611, 0.278, 21.886], [6.61, 1.743, 23.282], [3.109, 2.818, 19.591], [7.096, 0.914, 18.848], [8.361, 0.596, 23.704], [1.36, 9.66, 22.175], [3.11, 1.744, 23.282], [10.093, 8.04, 19.485], [8.57, 3.139, 17.887], [8.359, 8.291, 23.65], [3.098, 8.159, 19.57], [4.859, 8.289, 23.647], [8.362, 3.037, 23.652], [4.859, 4.406, 22.179], [6.61, 5.525, 21.888], [8.36, 4.412, 22.182], [8.204, 5.147, 16.354], [0.681, 1.138, 16.393], [8.384, 6.884, 19.806], [1.362, 8.289, 23.648], [4.861, 9.66, 22.176], [4.811, 1.733, 19.626], [1.359, 0.267, 18.248], [1.362, 5.848, 23.706], [0.876, 8.475, 17.481], [6.605, 2.999, 21.701], [10.122, 6.251, 18.076], [0.578, 2.604, 10.217], [9.641, 3.042, 15.492], [9.548, 7.454, 15.835], [6.16, 7.148, 11.606], [7.615, 4.712, 13.622], [8.747, 9.042, 17.835], [6.147, 4.967, 13.892], [1.509, 6.305, 16.13], [8.34, 6.495, 15.374], [0.513, 2.829, 16.341], [1.254, 1.074, 12.511], [8.449, 10.476, 18.831], [2.269, 2.077, 13.087], [2.876, 3.024, 16.864], [0.177, 7.174, 16.8], [1.369, 6.912, 19.818], [9.539, 2.541, 13.981], [4.432, 2.605, 14.669], [3.14, 9.57, 17.897], [5.9, 8.324, 16.413], [7.015, 2.862, 15.623], [5.358, 1.084, 16.552], [1.167, 8.67, 13.344], [4.822, 9.49, 20.032]]}, "structure_after_r2SCAN": {"cell_angstrom": [10.5, 10.5, 29.0], "elements": "O O Si O Si Si Si O O O O Si O O O O O O O Si O Si O Si O Si Si O O Si O Si O O O O O Si O O Si O Si Si O O Si O O O O Si Si O O O Si O Si O O O O O O O O Si O Si Si O Hf O O Hf O Hf O O Hf O Hf O O O O O Hf Hf O O Hf O O O O Hf O O Hf O O O O O O O Hf Hf O O O O Hf O Hf O Hf Hf O O Hf Hf Hf O O Hf O O Hf O Hf O O O O Hf O Hf O O O O Be O O Be Be O O O Be Be Be Be O Be Be O Be O O Be O O Be O", "tags": "011100011011011010010101011011011011110001000101111110110001100010011101221111111222212112211211212112111122122121222221122211212222211122112121111111111111111111111111", "positions_angstrom": [[1.367, 3.552, 9.32], [0.094, 7.789, 13.007], [6.706, 5.122, 9.824], [8.546, 3.726, 13.1], [2.68, 0.043, 7.525], [1.785, 3.06, 7.824], [7.221, 2.867, 6.209], [7.187, 8.394, 15.596], [9.174, 10.094, 11.175], [1.906, 1.447, 7.757], [7.131, 8.372, 11.548], [3.911, 8.492, 12.623], [5.672, 4.278, 8.912], [9.107, 10.413, 15.293], [3.651, 8.462, 11.03], [3.459, 10.0, 8.871], [6.323, 1.082, 14.018], [0.466, 3.497, 6.899], [2.461, 7.602, 8.851], [5.744, 2.138, 15.08], [6.526, 1.433, 5.808], [10.024, 6.328, 13.001], [8.234, 2.994, 7.561], [7.632, 9.727, 10.859], [9.153, 5.465, 6.831], [4.614, 5.557, 13.388], [8.876, 4.112, 11.48], [6.089, 9.77, 7.042], [0.86, 1.238, 10.743], [8.58, 9.102, 16.07], [8.081, 5.749, 9.15], [0.248, 10.228, 10.867], [9.732, 3.023, 10.815], [5.876, 3.805, 6.422], [1.168, 9.813, 14.877], [8.54, 6.217, 13.794], [5.862, 6.179, 10.651], [3.761, 2.842, 12.918], [10.291, 7.312, 8.144], [7.688, 7.738, 7.62], [4.943, 3.433, 7.733], [10.409, 1.534, 13.697], [8.811, 6.591, 7.952], [9.366, 3.856, 6.679], [3.839, 0.305, 6.378], [4.744, 9.828, 12.95], [5.399, 0.698, 6.774], [4.746, 1.876, 12.079], [4.418, 8.472, 15.831], [4.855, 7.124, 12.804], [2.665, 8.315, 13.663], [1.841, 5.348, 14.857], [8.243, 3.814, 16.166], [5.242, 8.067, 8.832], [7.352, 4.176, 10.984], [1.829, 3.861, 15.587], [3.756, 8.474, 9.403], [8.5, 3.417, 5.29], [6.584, 8.789, 8.209], [3.926, 4.412, 12.458], [0.676, 5.356, 13.761], [1.533, 9.385, 7.229], [3.312, 3.668, 7.522], [7.314, 9.8, 9.258], [6.778, 0.434, 11.516], [0.505, 9.265, 9.622], [5.182, 1.82, 7.964], [0.087, 0.537, 14.972], [9.648, 5.568, 11.624], [5.646, 0.643, 12.594], [1.046, 8.33, 8.408], [1.134, 10.044, 12.26], [8.214, 10.039, 22.021], [4.716, 0.974, 23.548], [6.428, 6.954, 17.934], [2.537, 8.496, 15.914], [1.34, 2.0, 19.645], [4.725, 5.905, 18.384], [8.22, 9.804, 19.93], [5.956, 9.462, 17.698], [10.048, 3.093, 19.296], [9.961, 5.907, 21.74], [1.209, 4.788, 22.025], [2.964, 0.651, 21.737], [2.962, 5.898, 21.73], [3.401, 5.734, 14.552], [9.964, 0.656, 21.729], [6.206, 4.494, 18.06], [1.382, 5.801, 18.254], [6.464, 7.374, 23.122], [1.212, 0.973, 23.55], [4.715, 7.356, 19.754], [4.818, 0.578, 18.106], [1.209, 3.415, 23.499], [3.156, 4.53, 17.769], [0.497, 3.861, 17.667], [4.708, 3.416, 23.503], [8.008, 5.712, 18.274], [2.961, 3.372, 21.543], [3.048, 7.104, 17.858], [6.499, 3.069, 19.418], [8.211, 6.226, 23.556], [2.835, 2.042, 17.618], [1.28, 4.574, 19.883], [1.169, 9.805, 19.783], [9.72, 1.206, 18.663], [9.962, 8.63, 21.542], [6.462, 8.628, 21.538], [6.504, 8.477, 19.405], [9.963, 7.377, 23.127], [4.713, 6.225, 23.544], [4.56, 4.627, 19.948], [9.964, 3.38, 21.542], [8.264, 4.368, 19.92], [2.964, 7.371, 23.118], [2.963, 8.624, 21.534], [9.964, 2.123, 23.123], [6.464, 0.655, 21.731], [6.464, 2.121, 23.127], [2.979, 3.198, 19.443], [7.008, 1.306, 18.723], [8.214, 0.973, 23.549], [1.213, 10.038, 22.02], [2.963, 2.121, 23.127], [9.967, 8.39, 19.3], [8.486, 3.536, 17.752], [8.212, 8.668, 23.495], [2.941, 8.515, 19.415], [4.712, 8.666, 23.492], [8.215, 3.415, 23.497], [4.712, 4.783, 22.024], [6.464, 5.903, 21.733], [8.213, 4.79, 22.027], [8.088, 5.47, 16.186], [0.6, 1.438, 16.275], [8.252, 7.245, 19.637], [1.215, 8.667, 23.493], [4.714, 10.037, 22.021], [4.689, 2.114, 19.481], [1.249, 0.654, 18.126], [1.215, 6.226, 23.551], [0.787, 8.699, 17.378], [6.458, 3.376, 21.546], [9.988, 6.546, 17.919], [0.537, 2.672, 10.189], [9.593, 3.354, 15.386], [9.455, 7.767, 15.684], [6.141, 7.273, 11.571], [7.557, 4.977, 13.505], [8.712, 9.394, 17.678], [6.093, 5.172, 13.834], [1.402, 6.543, 15.993], [8.263, 6.807, 15.204], [0.447, 3.128, 16.212], [1.294, 1.24, 12.33], [8.336, 10.85, 18.687], [2.296, 2.258, 12.883], [2.785, 3.358, 16.736], [0.074, 7.455, 16.644], [1.238, 7.25, 19.684], [9.536, 2.823, 13.88], [4.411, 2.863, 14.482], [3.01, 9.927, 17.775], [5.839, 8.691, 16.312], [6.968, 3.128, 15.507], [5.27, 1.413, 16.423], [1.153, 8.874, 13.279], [4.676, 9.858, 19.89]]}, "run_times": ["melt and quench of 2 cells with the learned potential PET-MAD, 64 runs (168 atoms): 2,757 to 4,748 s each on 4 vCPUs (AMD EPYC, Intel Xeon).", "r²SCAN relaxation, 128 runs (168 atoms): 110 to 756 s each on 16 vCPUs (AMD EPYC, Intel Xeon).", "HSE06 single point, 4 runs (168 atoms): 396 to 638 s each on 16 vCPUs (AMD EPYC, Intel Xeon)."]}